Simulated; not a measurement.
{"formula": "Zr10WSb5", "space_group": "I422", "property": "Mössbauer parameters", "of": {"nucleus": "121Sb"}, "method": {"name": "r²SCAN", "program": "dft", "known_error": "In our tests its isomer shifts missed 16 measured ones by 0.5 mm/s on average, and its quadrupole couplings missed 83 measured ones of various elements, three of them Sb's, by 10% in the median."}, "notes": ["The parameters are for atoms at rest. Velocities are for the γ ray of 37.13 keV. The coupling is eQVzz, for the ground level's tabulated quadrupole moment Q of −543 mb (Stone, IAEA, INDC(NDS)-0833, 2021). A site's number counts its element's sites in the structure's order.", "The isomer shift is against InSb, from the density at the nucleus by a straight line that is fitted to the measured shifts of 16 sites. In our tests that line put InSb itself at +0.47 mm/s, and not at zero. How well it ranks similar crystals hasn't been tested.", "Spin–orbit coupling is left out, which can move the gradients at and beside W and Sb. In our tests it moved some heavy elements' by next to nothing, and Bi's in Bi₂Se₃ by over half.", "Where the asymmetry is near 1, the signs and Vzz's axis say little."], "values": {"sites": {"Sb1": {"isomer_shift_mm_per_s": 2.93, "quadrupole_coupling_mm_per_s": 0.37, "Vzz_1e21_V_per_m2": -0.85, "asymmetry": 0, "Vzz_axis": "along c (towards a neighbouring W)"}, "Sb2": {"isomer_shift_mm_per_s": 2.15, "quadrupole_coupling_mm_per_s": -5.62, "Vzz_1e21_V_per_m2": 12.8, "asymmetry": 0.91, "Vzz_axis": "at 62° to its shortest bond (to Zr)"}}, "mean_isomer_shift_mm_per_s": 2.3}, "structure": {"cell": {"a": 11.198, "c": 5.632}, "sites": [["Zr", "4c", 0, 0.5, 0], ["Zr", "16k", 0.0772, 0.215, 0.2418], ["W", "2a", 0, 0, 0], ["Sb", "2b", 0, 0, 0.5], ["Sb", "8j", 0.1624, 0.6624, 0.25]], "relaxed_in": "r²SCAN", "starting_structure": "a calculated one, made by putting other elements into a structure from the Materials Project or the Crystallography Open Database and relaxing it with the learned potential PET-OMat"}, "ground_state": {"method": "r²SCAN", "program": "dft", "energy_above_hull_meV_per_atom": 40, "magnetic_order": "none"}, "notes_on_the_results": {"notes": ["By Löwdin's projections, Sb1's valence shell holds 1.40 s and 3.63 p electrons, of which the p orbital along the axis of Vzz holds 1.19 electrons, and the two across it 1.22 each on average; Sb2's valence shell holds 1.48 s and 3.77 p electrons, of which the p orbital along the axis of Vzz holds 1.22 electrons, and the two across it 1.27 each on average. These counts move charge from anions to cations, so they compare only between sites with like neighbours, and to about 0.03 electron. In our tests an imbalance of under 0.2 electron followed the gradient poorly. In a few test crystals an s electron was worth about −19 mm/s of shift, and a p electron +1."]}, "run_times": {"this_property": ["r²SCAN single point with electric field gradients, 2 runs (16 atoms): 20 s (320 k-points) and 26 s (648 k-points) on 16 vCPUs.", "r²SCAN single point (16 atoms, 320 k-points): 24 s on 16 vCPUs (AMD EPYC).", "Together these used 19 vCPU-minutes."]}}